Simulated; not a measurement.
{"formula": "Pd2SnP", "space_group": "Pnma", "property": "relaxed structure and formation energy", "method": {"name": "r²SCAN", "program": "dft", "known_error": "On compounds other than oxides and halides in our tests, it missed measured formation enthalpies by 0.06 eV per atom and volumes by 1.6% on average. Its competing phases and elements may have used any of our builds. Put on one zero, their energies agreed within 0.13 meV per atom in nine of ten, but about one magnetic run in fifty ended in another state."}, "notes": ["A learned potential took the relaxation's first steps, and DFT finished it. No distortion of lower symmetry was looked for, except any that an order of spins or orbitals brings, so the crystal may be unstable against one.", "The values with spin–orbit coupling rest on a further run, with no atom moved. All the others leave it out.", "The hull is built from a list of measured and predicted phases of these elements, in the same method. Most of those were relaxed by a learned potential and then loosely by DFT, which in a few left the potential's cell as it was.", "In our tests the cohesive energies of 22 transition metals missed by 0.4 eV per atom on average, and a compound carries its elements' errors in proportion.", "The states at the Fermi level are averaged over about 0.1 eV.", "A label such as Pd1 counts that element's sites, in the structure's order.", "Our list of phases has no other structure of this formula, so none was compared.", "r²SCAN puts grey tin, the reference for Sn, about 0.1 eV per atom too far below white tin, the metal (against the real difference in Mehl et al., arXiv:2010.07168). So a metal's formation energy can be about 0.1 eV too high for each Sn atom, as our fit to measured intermetallics also finds, with a wide scatter. That changes its energy above the hull only where elemental Sn is a competing phase."], "structure": {"cell": {"a": 13.868, "b": 3.723, "c": 5.506}, "sites": [["Pd", "4c", 0.0801, 0.25, 0.0146], ["Pd", "4c", 0.1223, 0.25, 0.5073], ["Sn", "4c", 0.2953, 0.25, 0.3026], ["P", "4c", 0.4597, 0.25, 0.792]], "relaxed_in": "r²SCAN", "before_relaxation": {"source": "a calculated one from the Alexandria database", "space_group": "Pnma", "cell": {"a": 14.083, "b": 3.721, "c": 5.54}, "sites": [["Pd", "4c", 0.0788, 0.25, 0.0155], ["Pd", "4c", 0.122, 0.25, 0.5076], ["Sn", "4c", 0.2949, 0.25, 0.3079], ["P", "4c", 0.4604, 0.25, 0.7954]]}}, "values": {"formation_energy_eV_per_atom": -0.427, "energy_above_hull_meV_per_atom": 86, "cohesive_energy_eV_per_atom": 4.14, "band_gap_eV": 0.0, "states_at_fermi_level_per_eV_per_atom": 0.27, "unenhanced_sommerfeld_coefficient_mJ_per_K2_per_mol_of_atoms": 0.63, "density_g_per_cm3": 8.47, "volume_Å3_per_atom": 17.77, "magnetic_order": "none", "formation_energy_with_spin_orbit_eV_per_atom": -0.424, "band_gap_with_spin_orbit_eV": 0.0, "states_at_fermi_level_with_spin_orbit_per_eV_per_atom": 0.27, "dimensions_of_bonding": 3, "is_polar": false, "nearest_neighbours_Å": {"Pd–P": 2.37, "Pd–Sn": 2.65}, "neighbours": {"Pd1": "3 P (1 at 2.37 and 2 at 2.47 Å), 4 Pd (1 at 2.78, 1 at 2.85 and 2 at 2.90 Å) and 3 Sn (2 at 2.80 and 1 at 3.38 Å)", "Pd2": "3 P (2 at 2.48 and 1 at 2.51 Å), 3 Sn (1 at 2.65 and 2 at 2.72 Å) and 2 Pd at 2.78 and 2.85 Å", "Sn": "6 Pd (5 at 2.65 to 2.80 and 1 at 3.38 Å)", "P": "6 Pd at 2.37 to 2.51 Å"}, "shortest_distances_of_other_pairs_Å": {"Sn–Sn": 3.55}, "lowest_mixture_of_other_formulas": [{"formula": "PdSn", "space_group": "Pnma", "share_of_atoms": 0.429, "formation_energy_eV_per_atom": -0.503, "structure_is_from": "the Materials Project"}, {"formula": "PdP2", "space_group": "C2/c", "share_of_atoms": 0.321, "formation_energy_eV_per_atom": -0.497, "structure_is_from": "the Materials Project"}, {"formula": "Pd5SnP", "space_group": "P4/mmm", "share_of_atoms": 0.25, "formation_energy_eV_per_atom": -0.552, "structure_is_from": "the Materials Project"}], "energy_above_that_mixture_meV_per_atom": 86}, "notes_on_the_results": {"notes": ["Through its 3 P, each Pd shares edges with 3 Pd, and corners with 9 Pd (Pd–P–Pd 71 to 139°). That count leaves out Sn.", "The formation energy is relative to fcc Pd (ferromagnetic in r²SCAN, unlike the real metal; the moments lower that metal by about 10 meV per Pd atom), grey Sn and black P (measured enthalpies usually start from red P or else from white P, which lies higher).", "The relaxed crystal is itself among the listed phases, one built by analogy with a form of Ni₂SnP.", "No lower state came from starting with parallel spins."]}, "run_times": {"relaxation_and_ground_state": ["The learned potential PET-MAD, first guess at the structure, which DFT may not use (16 atoms): 15 s on 4 vCPUs (Intel Xeon).", "r²SCAN single point, 2 runs (16 atoms): 23 s (112 k-points, light settings) and 36 s (32 k-points, spin-polarised) on 4 vCPUs (Intel Xeon).", "r²SCAN single point, 3 runs (16 atoms): from 8 s (112 k-points, spin-polarised, light settings) to 21 s (330 k-points) on 16 vCPUs, summing to 48 s.", "r²SCAN relaxation (16 atoms, 140 k-points, 6 steps): 30 s on 16 vCPUs (Intel Xeon).", "r²SCAN single point with band energies (16 atoms, 160 k-points, bands at 156 k-points): 32 s on 16 vCPUs (Intel Xeon).", "r²SCAN single point with density of states (16 atoms, 96 k-points, 768-point k-mesh for the density of states): 23 s on 16 vCPUs (Intel Xeon).", "r²SCAN+SOC single point with density of states (16 atoms, 96 k-points, 768-point k-mesh for the density of states): 77 s on 16 vCPUs (Intel Xeon).", "Together these used 61 vCPU-minutes."]}}